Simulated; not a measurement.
{"formula": "Li7Fe5O12", "space_group": "C2", "property": "band gap", "method": {"name": "HSE06, without phonons or spin–orbit coupling", "program": "dft", "known_error": "In our tests on 44 magnetic insulators of 3d metals, HSE06 missed the measured gap, mostly an edge of absorption, by 0.7 eV on average, and was usually too wide."}, "notes": ["Whether the gap is direct is judged in the zone of the magnetic cell, which is twice as large as the crystal's primitive cell and folds its bands.", "The remaining notes are on the crystal's structure and ground state.", "r²SCAN+U can choose the wrong magnetic order, or give one to a crystal that really has none."], "caution": "The crystal's structure or ground state is in some doubt; see the notes after the results.", "values": {"band_gap_eV": 1.69, "gap_type": "direct", "least_direct_gap_eV": 1.69, "sizes_of_the_largest_moments_within_atomic_spheres_μB": {"Fe": 4.01, "O": 0.3}}, "structure": {"cell": {"a": 5.165, "b": 8.584, "c": 9.481, "beta": 98.09}, "sites": [["Li", "2a", 0, 0, 0], ["Li", "2a", 0, 0.3263, 0], ["Li", "2b", 0, 0.4939, 0.5], ["Li", "4c", 0.2405, 0.6594, 0.7512], ["Li", "4c", 0.2408, 0.8339, 0.2411], ["Fe", "2a", 0, 0.6708, 0], ["Fe", "2b", 0, 0.1661, 0.5], ["Fe", "2b", 0, 0.822, 0.5], ["Fe", "4c", 0.2449, 0.4923, 0.2441], ["O", "4c", 0.0961, 0.9946, 0.3685], ["O", "4c", 0.098, 0.5113, 0.8764], ["O", "4c", 0.121, 0.8262, 0.8806], ["O", "4c", 0.1414, 0.3273, 0.3776], ["O", "4c", 0.1443, 0.6601, 0.3817], ["O", "4c", 0.1716, 0.1619, 0.8881]], "relaxed_in": "r²SCAN+U (U = 2.5 eV on Fe)", "starting_structure": "a calculated one from the Materials Project"}, "ground_state": {"method": "r²SCAN+U", "program": "dft", "energy_above_hull_meV_per_atom": 16, "band_gap_eV": 0.84, "magnetic_order": "antiferromagnetic", "kind_of_order_is_decided_in_this_method": false}, "notes_on_the_results": {"notes": ["The remaining notes are on the crystal's structure and ground state.", "The magnetic order is undecided, since the lowest states are too close to rank with confidence."]}, "run_times": {"this_property": ["HSE06 single point with band energies (48 atoms, 16 k-points, bands at 9 k-points, spin-polarised): 4.5 min on 16 vCPUs (Intel Xeon)."]}}